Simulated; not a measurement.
{"film": "amorphous HfSiO₄", "guest": "Os", "charge": "+1", "method": "Plane-wave PAW DFT in our DFT code, at Γ, in fixed periodic cells with one added atom of the guest. Many starts were proposed by a learned potential, and r²SCAN found every structure here, with a cutoff of 330 eV, coarse grids and a held total spin. Energies are single points at those structures, with a free spin and the program's search for lower electronic states, in r²SCAN, r²SCAN+rVV10 and PBEsol at 570 eV, and in HSE06 and DD-PBE0 at 510 eV. (The cutoffs are smooth, and the program's warnings quote their upper ends, 10% higher.) Another method may prefer another site, spin or path than r²SCAN's. DD-PBE0 is PBE0 with 1/ε∞ of exact exchange, here 0.33. A full shell with a wide gap was tested for a magnetic state only in r²SCAN. There is no spin–orbit coupling, and no thermal or zero-point term. A cell's highest filled and lowest empty Kohn–Sham levels are given where they lie at the guest, shifted for its images, which can put them outside the gap.", "cells": "The film is modelled by 6 periodic cells, with no surface, which were chosen from 8 for a low energy, a wide gap and few dangling bonds. First the learned potential PET-MAD-S 1.6 quenched them from the melt at a median rate of about 70 K/ps, with springs to keep hot anions from pairing. r²SCAN, in an earlier build of our DFT code, then aged each by keeping whichever of over 100 local disturbances lowered it, and r²SCAN+rVV10 relaxed it to zero stress. This record uses 3 of them.", "check_against_measurements": "This film and charge haven't been checked. In the method's main check, which it missed, singly charged ions' barriers in SiO₂ and As₂Se₃ were about a quarter too low. Six looser comparisons were from 56% too low to 31% too high, and four disputed or doubtful measurements were missed by factors of 2 to 9.", "known_errors": "Cells' barriers scatter by a median 21% of their mean. A missed chain leaves a barrier too high, and a missed site too low. Searched twice as hard from another seed, 11 barriers under 2.8 eV moved by a mean of 7% (37% at worst). Higher ones are usually too high: 11 moved by a mean of 12% (39% at worst), mostly downwards. The RPA, at r²SCAN's structures, differed from 113 full shells' barriers by a mean of 4%, and VASP's r²SCAN from 14 barriers by 1%. In cells four times as large, 9 barriers at charge +1 moved by a mean of 1.4%, and 3 other saddles weren't found again. Real films have rarer and deeper traps, and other defects, than a few small cells do.", "film_alone": {"atoms_in_a_cell": {"Hf": 18, "O": 72, "Si": 18}, "density_g_per_cm3": 5.52, "r²SCAN_permittivity_at_Γ_as_a_median_of_three_cells": {"static": 8.7, "optical": 3.03}, "gap_at_Γ_eV": {"r²SCAN": 4.81, "r²SCAN+rVV10": 4.77, "PBEsol": 4.25, "HSE06": 5.96, "DD-PBE0": 7.52}}, "definitions": "A cell's barrier is the highest top on the lowest chain of hops found that takes the guest from its lowest site to a site at least 10 Å away, and counts from the lowest site. The search, in r²SCAN, pulled the guest from the low sites in many directions, ran elastic bands between some of them, converged the saddles that mattered, and relaxed to both sides of each. The other methods were run only at the first site and r²SCAN's one or two highest tops, so they can miss their own highest. It's that atom's own barrier, with no field and no other defect. The charge is the whole cell's, and the barrier has no correction for its images. The film's strain energy is that of its atoms as they stand, with the guest taken away, over the untouched film. Its lasting change compares the last site with the first, each emptied and relaxed. Two of the film's atoms count as bonded up to 0.33 Å over their covalent radii's sum, unless both are Si, Ge, B or P and they share two or more N, O or C neighbours. A bond is listed as broken or made only if their distance also changes by over 0.5 Å, and a metal's contacts with metals, Si or Ge aren't listed.", "this_charge's_mean_energy_over_the_stablest_at_mid-gap_eV": {"r²SCAN": 0.0, "HSE06": 0.03}, "mean_barrier_eV": {"r²SCAN": 2.03, "r²SCAN+rVV10": 2.02, "PBEsol": 2.16, "HSE06": 2.05, "DD-PBE0": 2.04}, "methods_spread_percent_of_r²SCAN's": 7, "methods_agree_on_the_cells'_order": false, "rates": {"about": "log₁₀ of the rate a second of such a move, from each method's mean barrier, with an assumed prefactor of 10¹³ a second, no field, and the film and the charge unchanged. An error of 0.2 eV is 1.5 powers of ten at 400 °C.", "100 °C": {"r²SCAN": -14.4, "r²SCAN+rVV10": -14.3, "PBEsol": -16.2, "HSE06": -14.7, "DD-PBE0": -14.6, "r²SCAN's_slowest_and_fastest_cells": [-18.1, -8.4]}, "400 °C": {"r²SCAN": -2.2, "r²SCAN+rVV10": -2.1, "PBEsol": -3.2, "HSE06": -2.3, "DD-PBE0": -2.3, "r²SCAN's_slowest_and_fastest_cells": [-4.2, 1.1]}}, "by_cell": {"cell 1": {"search": "9 paths that a learned potential proposed, 461 pulls (13 of them drawing together atoms of the film that had lost a bond) and 21 bands met 219 sites and 60 converged saddles, in 15,887 force calls, of which the last 3,756 gained little or nothing.", "barrier_eV": {"r²SCAN": 2.3, "r²SCAN+rVV10": 2.27, "PBEsol": 2.42, "HSE06": 2.41, "DD-PBE0": 2.45}, "r²SCAN": {"lowest_site": {"film's_bonds_changed": {"broken": {"Hf–O": 5, "Si–O": 2}, "made": {"Hf–O": 4}}, "neighbours_Å": "O 1.99, O 1.99, O 2.19, Si 2.23, O 2.24", "guest's_Bader_charge_e": 0.57, "cell's_moment_μB": 1.0, "guest's_Hirshfeld_moment_μB": 0.83, "highest_filled_level": {"over_the_film's_valence_edge_eV": 2.35, "share_on_the_guest": 0.66}, "lowest_empty_level": {"over_the_film's_valence_edge_eV": 3.75, "share_on_the_guest": 0.69}, "film's_strain_energy_eV": 7.61, "atoms_within_3.6_Å_of_the_guest_xyz": "O -1.50 0.80 1.04; O 0.19 1.75 -0.93; O 1.41 -1.11 -1.26; Si 1.35 0.03 1.78; O -0.07 -2.18 0.49; O 2.48 -1.24 1.43; Si -1.65 2.24 1.73; O 0.64 -0.36 3.21; Hf 1.95 -2.67 -0.02; O -3.02 -1.20 -0.79; Si -0.17 3.29 -0.62; Si 2.61 -0.40 -2.11; O 2.38 1.26 2.13; O -0.43 -0.58 -3.45; Si -1.20 -3.17 1.16"}, "highest_top": {"distance_from_the_lowest_site_Å": 6.8, "film's_bonds_changed_since_then": {"broken": {"Hf–O": 2}, "made": {"Hf–O": 2, "Si–O": 1}}, "neighbours_Å": "O 2.11, O 2.14, O 2.30, O 2.31, O 2.37, O 2.56, Hf 2.67, Hf 2.83", "guest's_Bader_charge_e": 0.62, "cell's_moment_μB": 1.0, "guest's_Hirshfeld_moment_μB": 0.78, "highest_filled_level": {"over_the_film's_valence_edge_eV": 1.8, "share_on_the_guest": 0.62}, "lowest_empty_level": {"over_the_film's_valence_edge_eV": 3.52, "share_on_the_guest": 0.63}, "film's_strain_energy_eV": 1.73, "atoms_within_3.6_Å_of_the_guest_xyz": "O -1.11 -0.43 1.74; O 0.39 1.76 1.16; O 0.51 -1.84 -1.29; O 0.09 1.08 -2.03; O 2.20 0.50 -0.72; O -2.07 -0.83 -1.26; Hf 0.75 -0.07 2.57; Hf 1.18 2.38 -0.72; Hf -2.09 1.21 -1.48; Hf 1.24 -0.45 -2.63; Hf -1.28 -2.86 -0.94; Si -2.25 -1.63 1.83; O 1.24 -1.95 2.45; O -1.17 3.05 -0.98; O -1.66 -2.87 1.03"}, "hops": [{"top_eV": 2.28, "neighbours_at_the_top_Å": "O 1.98, O 2.08, O 2.27, Hf 2.57", "next_site_eV": 1.04, "neighbours_there_Å": "O 2.11, O 2.13, O 2.15, O 2.28, Hf 2.66", "guest_moves_Å": 4.2, "film's_largest_move_Å": 1.3, "lesser_sites_passed": 3}, {"top_eV": 2.07, "neighbours_at_the_top_Å": "O 2.10, O 2.13, O 2.18, O 2.32, O 2.69, Hf 2.70, Hf 2.73", "next_site_eV": 0.96, "neighbours_there_Å": "O 2.05, O 2.06, O 2.09, O 2.15, Hf 2.58", "guest_moves_Å": 3.0, "film's_largest_move_Å": 0.8, "lesser_sites_passed": 2}, {"top_eV": 2.3, "neighbours_at_the_top_Å": "O 2.11, O 2.14, O 2.30, O 2.31, O 2.37, O 2.56, Hf 2.67, Hf 2.83", "next_site_eV": 1.36, "neighbours_there_Å": "O 2.13, O 2.13, O 2.17, O 2.19, O 2.35, Hf 2.62, Hf 2.64", "guest_moves_Å": 1.5, "film's_largest_move_Å": 1.0, "lesser_sites_passed": 3}, {"top_eV": 2.18, "neighbours_at_the_top_Å": "O 1.98, O 2.05, O 2.13, O 2.29", "next_site_eV": 0.31, "neighbours_there_Å": "O 2.04, O 2.08, O 2.09, O 2.11", "guest_moves_Å": 1.3, "film's_largest_move_Å": 0.7, "lesser_sites_passed": 1}, {"top_eV": 2.19, "neighbours_at_the_top_Å": "O 1.96, O 2.02, O 2.13, O 2.42", "next_site_eV": 1.2, "neighbours_there_Å": "O 1.97, O 2.01, O 2.12, O 2.14, Hf 2.68", "guest_moves_Å": 1.4, "film's_largest_move_Å": 1.1}, {"top_eV": 2.0, "top_is": "the highest point of a pull or a band, as no saddle converged", "neighbours_at_the_top_Å": "O 2.01, O 2.08, O 2.17, O 2.22, Hf 2.61", "next_site_eV": 1.45, "neighbours_there_Å": "O 1.98, O 2.00, O 2.02, Si 2.24, O 2.35", "guest_moves_Å": 2.2, "film's_largest_move_Å": 1.6, "lesser_sites_passed": 3}], "film's_bonds_changed_at_the_end": {"broken": {"Hf–O": 4, "Si–O": 1}, "made": {"Hf–O": 4, "Si–O": 2}}, "lasting_change_in_the_film_eV": 0.03}}, "cell 2": {"search": "262 pulls and 14 bands met 141 sites and 25 converged saddles, in 9,493 force calls, of which the last 3,760 gained little or nothing.", "barrier_eV": {"r²SCAN": 2.22, "r²SCAN+rVV10": 2.25, "PBEsol": 2.52, "HSE06": 2.2, "DD-PBE0": 2.22}, "r²SCAN": {"lowest_site": {"film's_bonds_changed": {"made": {"Hf–O": 2}}, "neighbours_Å": "O 2.00, O 2.00, O 2.12, O 2.20, Hf 2.58", "guest's_Bader_charge_e": 0.7, "cell's_moment_μB": 1.0, "guest's_Hirshfeld_moment_μB": 0.79, "highest_filled_level": {"over_the_film's_valence_edge_eV": 1.75, "share_on_the_guest": 0.64}, "lowest_empty_level": {"over_the_film's_valence_edge_eV": 3.0, "share_on_the_guest": 0.63}, "film's_strain_energy_eV": 2.3, "atoms_within_3.6_Å_of_the_guest_xyz": "O -0.21 -0.16 -1.98; O 1.21 1.59 -0.09; O -1.40 -1.22 1.01; O -0.32 0.86 2.00; Hf -0.63 2.43 0.61; Hf 2.68 0.33 -0.56; Si -1.33 -0.33 2.41; Hf -2.05 1.04 -1.82; O -2.58 1.73 0.24; O 2.49 -1.85 -0.61; O -0.98 2.82 -1.31; O -3.20 -0.43 -0.99"}, "highest_top": {"distance_from_the_lowest_site_Å": 9.0, "film's_bonds_changed_since_then": {"broken": {"Hf–O": 2, "Si–O": 1}}, "neighbours_Å": "O 1.96, O 1.98, O 2.07, Si 2.25", "guest's_Bader_charge_e": 0.4, "cell's_moment_μB": 1.0, "guest's_Hirshfeld_moment_μB": 0.76, "highest_filled_level": {"over_the_film's_valence_edge_eV": 1.56, "share_on_the_guest": 0.66}, "lowest_empty_level": {"over_the_film's_valence_edge_eV": 2.58, "share_on_the_guest": 0.66}, "film's_strain_energy_eV": 6.16, "atoms_within_3.6_Å_of_the_guest_xyz": "O -0.07 -1.85 0.65; O 0.39 0.53 -1.87; O 0.02 2.07 0.05; Si -2.03 -0.29 -0.93; Si 0.83 2.01 -1.40; O -1.62 0.19 2.37; O -2.64 1.15 -0.43; O 2.80 -0.77 -0.54; Hf 1.78 -2.46 -0.12; Si -1.59 -2.52 0.77; O -2.57 -1.70 -0.24; Hf -1.86 2.18 1.37; O 2.44 1.86 -0.98; O 0.92 -0.80 3.08; O -0.15 2.10 2.62; O 0.92 -2.66 -1.86; O -2.41 -0.39 -2.53"}, "hops": [{"top_eV": 2.13, "neighbours_at_the_top_Å": "O 2.01, O 2.12, O 2.39, O 2.46, O 2.56", "next_site_eV": 1.58, "neighbours_there_Å": "O 2.02, O 2.11, O 2.13, O 2.32, Hf 2.64", "guest_moves_Å": 3.2, "film's_largest_move_Å": 0.7, "lesser_sites_passed": 3}, {"top_eV": 2.12, "neighbours_at_the_top_Å": "O 2.04, O 2.11, O 2.42, O 2.45, O 2.49, Hf 2.58", "next_site_eV": 0.43, "neighbours_there_Å": "O 2.05, O 2.07, O 2.21, O 2.22, Hf 2.70", "guest_moves_Å": 1.9, "film's_largest_move_Å": 0.6, "lesser_sites_passed": 1}, {"top_eV": 1.4, "neighbours_at_the_top_Å": "O 2.00, O 2.05, O 2.30, Hf 3.29", "next_site_eV": 1.03, "neighbours_there_Å": "O 1.99, O 2.04, O 2.15", "guest_moves_Å": 1.0, "film's_largest_move_Å": 0.7, "lesser_sites_passed": 1}, {"top_eV": 1.84, "neighbours_at_the_top_Å": "O 2.07, O 2.08, O 2.40, O 2.47, Hf 2.58", "next_site_eV": 0.46, "neighbours_there_Å": "O 2.04, O 2.12, O 2.15, O 2.18, Hf 2.57", "guest_moves_Å": 1.5, "film's_largest_move_Å": 0.6}, {"top_eV": 1.54, "top_is": "the highest point of a pull or a band, as no saddle converged", "neighbours_at_the_top_Å": "O 1.89, O 2.03, O 2.03, Si 2.26", "next_site_eV": 0.97, "neighbours_there_Å": "O 1.95, O 2.08, O 2.09, O 2.20, Si 2.24, O 2.54, Hf 2.67", "guest_moves_Å": 2.3, "film's_largest_move_Å": 1.3}, {"top_eV": 2.22, "neighbours_at_the_top_Å": "O 1.96, O 1.98, O 2.07, Si 2.25", "next_site_eV": 0.57, "neighbours_there_Å": "O 2.10, O 2.10, O 2.12, O 2.14, O 2.40, Hf 2.58", "guest_moves_Å": 2.8, "film's_largest_move_Å": 1.2, "lesser_sites_passed": 2}], "film's_bonds_changed_at_the_end": {"broken": {"Hf–O": 1}}, "lasting_change_in_the_film_eV": 0.0}}, "cell 3": {"search": "308 pulls and 13 bands met 100 sites and 35 converged saddles, in 9,820 force calls, of which the last 3,965 gained little or nothing.", "barrier_eV": {"r²SCAN": 1.59, "r²SCAN+rVV10": 1.54, "PBEsol": 1.54, "HSE06": 1.53, "DD-PBE0": 1.45}, "r²SCAN": {"lowest_site": {"film's_bonds_changed": {"broken": {"Hf–O": 1, "Si–O": 1}, "made": {"Hf–O": 1}}, "neighbours_Å": "O 1.83, O 2.07, Si 2.35", "guest's_Bader_charge_e": 0.53, "cell's_moment_μB": 3.0, "guest's_Hirshfeld_moment_μB": 2.37, "highest_filled_level": {"over_the_film's_valence_edge_eV": 1.09, "share_on_the_guest": 0.57}, "lowest_empty_level": {"over_the_film's_valence_edge_eV": 2.72, "share_on_the_guest": 0.79}, "film's_strain_energy_eV": 5.81, "atoms_within_3.6_Å_of_the_guest_xyz": "O -0.28 -1.63 -0.79; O 0.60 1.64 1.12; Si -2.01 -0.50 1.09; O 1.15 0.50 -2.41; Si 1.55 1.34 2.46; O -2.06 0.29 2.52; O -2.25 -2.11 1.28; O 1.09 0.00 3.16; O -3.38 0.02 0.34; Hf -0.70 -3.35 0.22; Si 2.75 0.35 -2.19"}, "highest_top": {"distance_from_the_lowest_site_Å": 7.3, "film's_bonds_changed_since_then": {"made": {"Si–O": 1}}, "neighbours_Å": "O 2.03, O 2.31, O 2.33", "guest's_Bader_charge_e": 0.71, "cell's_moment_μB": 3.0, "guest's_Hirshfeld_moment_μB": 2.54, "highest_filled_level": {"over_the_film's_valence_edge_eV": 2.02, "share_on_the_guest": 0.75}, "lowest_empty_level": {"over_the_film's_valence_edge_eV": 3.4, "share_on_the_guest": 0.76}, "film's_strain_energy_eV": 0.9, "atoms_within_3.6_Å_of_the_guest_xyz": "O -0.75 0.19 1.88; O 2.03 0.92 0.61; O -0.12 1.61 -1.68; Hf 0.78 1.57 2.06; O -2.40 1.30 -0.57; O 1.50 -0.98 -2.17; Si -1.54 2.38 -1.43; Hf 0.79 0.59 -3.19; O 3.02 -1.46 -0.12; O 0.41 -3.00 1.47; Si 3.37 0.03 0.39; O -2.18 -2.37 1.48"}, "hops": [{"top_eV": 0.94, "neighbours_at_the_top_Å": "O 2.01, O 2.08, O 2.36", "next_site_eV": 0.16, "neighbours_there_Å": "O 1.96, O 1.98", "guest_moves_Å": 1.2, "film's_largest_move_Å": 1.4, "lesser_sites_passed": 1}, {"top_eV": 1.12, "neighbours_at_the_top_Å": "O 2.05, O 2.33, O 2.41, O 2.46", "next_site_eV": 0.56, "neighbours_there_Å": "O 2.06, O 2.08, O 2.59", "guest_moves_Å": 2.7, "film's_largest_move_Å": 0.4, "lesser_sites_passed": 1}, {"top_eV": 1.37, "neighbours_at_the_top_Å": "O 2.01, O 2.11, O 2.67", "next_site_eV": 0.54, "neighbours_there_Å": "O 2.00, O 2.05, O 2.57, Hf 2.71", "guest_moves_Å": 3.4, "film's_largest_move_Å": 0.8, "lesser_sites_passed": 1}, {"top_eV": 1.59, "neighbours_at_the_top_Å": "O 2.03, O 2.31, O 2.33", "next_site_eV": 0.98, "neighbours_there_Å": "O 1.96, O 2.05, O 2.38", "guest_moves_Å": 3.2, "film's_largest_move_Å": 0.8, "lesser_sites_passed": 3}, {"top_eV": 1.45, "neighbours_at_the_top_Å": "O 1.93, O 2.16, O 2.16", "next_site_eV": 0.88, "neighbours_there_Å": "O 1.97, O 1.97", "guest_moves_Å": 2.4, "film's_largest_move_Å": 0.8, "lesser_sites_passed": 1}, {"top_eV": 1.39, "neighbours_at_the_top_Å": "O 2.10, O 2.11, O 2.53, O 2.68", "next_site_eV": 0.63, "neighbours_there_Å": "O 2.01, O 2.07, O 2.67", "guest_moves_Å": 1.6, "film's_largest_move_Å": 0.4}], "film's_bonds_changed_at_the_end": {"broken": {"Hf–O": 1}, "made": {"Hf–O": 1, "Si–O": 1}}, "lasting_change_in_the_film_eV": 0.0}}}, "run_times": ["further relaxations at one charge, in r²SCAN at the searches' cutoff, in our DFT code, 3 runs (109 atoms): 213 to 252 s each on one H100.", "a stretch of the search for hops, in r²SCAN at the searches' cutoff, in our DFT code, 4 runs (109 atoms): 1,357 to 3,914 s each on one H100.", "searches for saddles and their ends with a learned potential, and not DFT, 2 runs (109 atoms): 624 to 659 s each on one shared H100.", "saddles from proposed paths, in r²SCAN at the searches' cutoff, in our DFT code (109 atoms): 660 s on one H100.", "single points in r²SCAN, with the search for lower states, in our DFT code, 10 runs (108 to 109 atoms): 267 to 2,456 s each on 8 vCPUs (AMD EPYC 9755).", "single points in r²SCAN, then r²SCAN+rVV10, then PBEsol, with the search for lower states, in our DFT code, 9 runs (109 atoms): 216 to 734 s each on 8 vCPUs (AMD EPYC 9755).", "single points in HSE06, then DD-PBE0, with the search for lower states, in our DFT code, 9 runs (109 atoms): 40 to 75 s each on one H100.", "relaxations of the film with the guest taken out, in r²SCAN at the searches' cutoff, in our DFT code, 3 runs (108 atoms): 341 to 433 s each on 4 vCPUs (AMD EPYC 9755).", "bands that could complete a lower chain, in r²SCAN at the searches' cutoff, in our DFT code (109 atoms): 138 s on one H100."]}